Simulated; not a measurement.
{"formula": "Fe3Rh2Ir3", "space_group": "Pmmm", "property": "magnetic moments under pressure", "method": {"name": "r²SCAN, from cells of slightly less and more volume with the shape and atoms relaxed, at 0 K", "program": "dft", "known_error": "In our tests of r²SCAN on three strongly magnetic metals, the net moment's fall with pressure was within 12% of the measured one in two of them, but three times too small in YFe₂, and in 29 crystals whose d ln m/d ln V was 1 or more, another meta-GGA found no magnetic order in half, and typically differed by a factor of two in the rest."}, "notes": ["The values leave out spin–orbit coupling.", "The remaining notes are on the crystal's structure and ground state.", "r²SCAN puts the magnetic metals Cr, Fe and Co too low in energy beside many of their compounds, so one that has been made can seem unstable, most of all where that element is among its competing phases.", "r²SCAN can give a metal moments that are too large, or that the real one lacks, and can choose the wrong order."], "values": {"log_moment_slope_with_log_volume": 0.77, "hydrostatic_bulk_modulus_GPa": 254}, "structure": {"cell": {"a": 3.847, "b": 3.849, "c": 7.244}, "sites": [["Fe", "1a", 0, 0, 0], ["Fe", "1c", 0, 0, 0.5], ["Fe", "1f", 0.5, 0.5, 0], ["Rh", "2r", 0, 0.5, 0.2425], ["Ir", "1h", 0.5, 0.5, 0.5], ["Ir", "2s", 0.5, 0, 0.2418]], "relaxed_in": "r²SCAN", "starting_structure": "a calculated one from the Alexandria database"}, "ground_state": {"method": "r²SCAN", "program": "dft", "energy_above_hull_meV_per_atom": 64, "magnetic_order": "ferrimagnetic"}, "notes_on_the_results": {"notes": ["With 2% less and more volume (steps of 0.02 in ln V), and the shape and atoms relaxed, in the same magnetic order, the pressure changes by +5.32 and −4.85 GPa, which is a bulk modulus of 254 GPa. Each 1% of volume changes a by 0.38%, b by 0.34% and c by 0.28%.", "The integral of the spin density's size, which is 1.33 μB per atom, changes by −1.59% when squeezed and by +1.49% when stretched, so d ln m/d ln V is 0.77. The net moment changes by −0.066 and +0.061 μB per formula unit."]}, "run_times": {"this_property": ["r²SCAN relaxation in a fixed cell, 6 runs (8 atoms, 810 k-points, spin-polarised): from 9 s (1 step) to 37 s (3 steps) on 16 vCPUs, summing to 2.3 min."]}}